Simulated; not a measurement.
{"formula": "Ba2BiFeS5", "space_group": "Pnma", "property": "relaxed structure and ground state", "method": {"name": "r²SCAN+D4", "program": "dft", "in_general": "The crystal is relaxed with density functional theory in a plane-wave PAW code, using r²SCAN+D4, with spin. That is r²SCAN, a meta-GGA functional, with the D4 correction for dispersion forces. DFT starts from a learned potential's guess (PET-MAD or PET-OMat) where that lies near the starting structure, and from the starting structure too where the guess goes far. A few collinear magnetic orders are tried wherever a moment survives, and the relaxation keeps the starting symmetry unless such an order lowers it. All this is at 0 K, for perfectly ordered crystals, without zero-point energy, spin–orbit coupling or a Hubbard U. D4 adds an attraction between pairs of atoms, whose strength goes by their elements, their numbers of neighbours and their estimated charges, and a term for triples. For many elements the pairs' strength can change abruptly with the number of neighbours, which put steps of up to 40 meV per atom in the energies of their measured crystals as we scaled the cells. Such steps turned up with Be, Na, Mg, K, Ca, Cr, Mn, Fe, Co, Ni, Rb, Sr, Tc, Ru, Pd, In, Sn, Cs, Ba, Eu, Re, Os, Tl and Pb, though seldom with some of them. Smaller ones, of up to about 7 meV per atom, also turned up with some of the other elements, most often Mo and W.", "caveats": ["Spin–orbit coupling, which is left out, may narrow or close this gap. In our tests on 266 insulators with bismuth, pooled over methods from PBE and r²SCAN to hybrids and G₀W₀, it took 0.45 eV off the gap in the median, and up to 1.7."]}, "notes": ["The dispersion term of r²SCAN+D4 can change abruptly with an atom's number of neighbours. As we scaled measured crystals' cells, this put steps of up to 39 meV per atom in the energies of some with Fe, and of up to 10 meV per atom in the energies of some with Ba. We didn't check this crystal or its elements' references for such a step. One could make its cell and energy wrong."], "structure": {"cell": {"a": 12.138, "b": 8.891, "c": 8.899}, "sites": [["Ba", "8d", 0.1772, 0.0092, 0.1149], ["Bi", "4c", 0.4848, 0.25, 0.9651], ["Fe", "4c", 0.4046, 0.25, 0.3258], ["S", "4c", 0.0042, 0.25, 0.9678], ["S", "4c", 0.225, 0.25, 0.3817], ["S", "4c", 0.2864, 0.25, 0.8708], ["S", "8d", 0.0552, 0.5465, 0.6808]], "relaxed_in": "r²SCAN+D4", "starting_structure": "a measured one from the Crystallography Open Database", "before_relaxation": {"space_group": "Pnma", "cell": {"a": 12.121, "b": 8.913, "c": 8.837}, "sites": [["Ba", "8d", 0.1774, 0.0089, 0.1166], ["Bi", "4c", 0.4827, 0.25, 0.9673], ["Fe", "4c", 0.4052, 0.25, 0.3279], ["S", "4c", 0.0054, 0.25, 0.963], ["S", "4c", 0.2249, 0.25, 0.3835], ["S", "4c", 0.2854, 0.25, 0.8737], ["S", "8d", 0.0552, 0.5457, 0.6815]]}}, "values": {"volume_Å3_per_atom": 26.68, "density_g_per_cm3": 4.84, "formation_energy_eV_per_atom": -1.446, "band_gap_eV": 1.34, "least_direct_gap_eV": 1.36, "magnetic_order": "antiferromagnetic", "net_spin_moment_μB_per_formula_unit": 0.0, "largest_atomic_spin_moment_μB": 3.47}, "measured": ["Measured at an unlisted temperature: a = 12.121 Å, b = 8.913 Å and c = 8.837 Å (Geng et al., Inorganic Chemistry, 2011; COD 4324723). The relaxed volume is 0.6% larger. In the measured cell, the relaxed fractional coordinates put every atom within 0.05 Å of its measured place."], "notes_on_the_results": {"notes": ["Relaxed Ba₂BiFeS₅: space group Pnma, 36 atoms in the primitive cell, 26.68 Å³ per atom, 4.84 g/cm³", "Neighbours: Ba has 8 S at 3.25 to 3.37 Å. Bi has 6 S (3 at 2.55 to 2.68 and 3 at 3.06 to 3.22 Å) [1 more S at 3.86 Å]. Fe has 4 S (1 at 2.20, 1 at 2.24 and 2 at 2.28 Å) [FeS₄ tetrahedron]. S1 has 1 Fe at 2.20 Å and 4 Ba at 3.27 Å. S2 has 1 Fe at 2.24 Å, 1 Bi at 3.22 Å and 4 Ba (2 at 3.25 and 2 at 3.32 Å). S3 has 1 Bi at 2.55 Å and 4 Ba (2 at 3.27 and 2 at 3.33 Å). S4 has 1 Fe at 2.28 Å, 2 Bi at 2.68 and 3.06 Å and 2 Ba at 3.32 and 3.37 Å. The shortest Bi–Fe distance is 3.35 Å and Ba–Fe 3.59 Å.", "Formation energy: −1.446 eV per atom, from bcc Ba (space group Im-3m), rhombohedral Bi (space group R-3m), ferromagnetic bcc Fe (space group Im-3m) and orthorhombic S₈ (space group Fddd).", "Magnetism: antiferromagnetic, with no net moment. Spins are opposed in all of the Fe–Fe pairs at 5.89 Å and in half at 6.22 Å. The moments within atomic spheres, whose radii are about 0.4 of each atom's shortest bond and so grow with it, are Fe ±3.47, S1 ±0.18, S2 ±0.15, S4 ±0.13 μB.", "This is the lowest state found from ten collinear starts. On the structure relaxed from parallel spins, rougher runs with fewer k-points give the states these energies in meV per Fe, by the share of Fe–Fe pairs that are opposed: this order (all at 5.89 Å and half at 6.22 Å), −14.6; half at 5.89 Å and half at 6.22 Å, −13.3; half at 5.89 Å and none at 6.22 Å, −8.6; all at 5.89 Å and none at 6.22 Å, −8.4; parallel, 0. With the full k-points, and relaxed only where that promised a gain, this state lies 13.9 meV per Fe below parallel spins. Relaxing this order promised next to no gain, so its structure is the one to which the parallel start relaxed. The list leaves out further states, from −8.1 up.", "Band gap (r²SCAN+D4): 1.34 eV, indirect. The least direct gap is 1.36 eV. That is in the zone of the magnetic cell, which is twice as large as the crystal's primitive cell and folds its bands. Spin–orbit coupling, which is left out, may narrow or close this gap. In our tests on 266 insulators with bismuth, pooled over methods from PBE and r²SCAN to hybrids and G₀W₀, it took 0.45 eV off the gap in the median, and up to 1.7."]}, "run_times": {"this_calculation": ["The learned potential PET-OMat, first guess at the structure, which DFT may not use (36 atoms): 11 s on 4 vCPUs (AMD EPYC).", "r²SCAN+D4 single point, 12 runs (spin-polarised): from 14 s (36 atoms, 8 k-points, light settings) to 87 s (72 atoms, 24 k-points) on 16 vCPUs, summing to 9.8 min.", "r²SCAN+D4 single point, 4 runs (36 atoms, 8 k-points, light settings): from 18 s to 41 s (spin-polarised) on 4 vCPUs (Intel Xeon), summing to 2.2 min.", "r²SCAN+D4 relaxation (36 atoms, 18 k-points, spin-polarised, 6 steps): 1.8 min on 16 vCPUs (Intel Xeon).", "r²SCAN+D4 single point with band energies, 3 runs (72 atoms, 24 k-points, spin-polarised): from 2.4 min (bands at 17 k-points) to 3.5 min (bands at 27 k-points) on 16 vCPUs (Intel Xeon), summing to 9.2 min.", "Together these used 5.7 vCPU-hours."]}}